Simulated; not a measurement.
{"material": "amorphous SiO₂", "defect": "interstitial H", "method": "These results are calculated by density functional theory, in the hybrid HSE06 unless a key names another functional. The film is modelled by 6 periodic cells, with no surface, which were chosen from 12 for a low energy, a wide gap and few dangling bonds. First the learned potential PET-MAD-S 1.6 quenched them from the melt at about 80 K/ps, with springs to keep hot anions from pairing. r²SCAN then aged each by keeping whichever of over 100 local disturbances lowered it, and r²SCAN+rVV10 relaxed it to zero stress. Plain r²SCAN then relaxed its atoms once more. Each site is a random hollow of a cell. The film only relaxes about the defect, and isn't melted or annealed with it, so an impurity that was there during growth may be bonded otherwise. The search can move the defect by a bond or more, and to another place at each charge. Our plane-wave PAW DFT code relaxed each charge at fixed volume and spin, first in r²SCAN (500 eV) from distorted starts and from the neighbouring charges' structures, and then in HSE06 (450 eV) from the best of those, at the k-point (¼, ¼, ¼), with Γ too for the band edges. Spin–orbit coupling and zero-point motion are left out. Charged cells have Kumagai and Oba's correction, and vertical levels that of Gake et al., both in our own code, with the film's dielectric constants from perturbation theory in r²SCAN, at Γ in one to three of its cells.", "known_error": "In our tests, mostly on vacancies, H and main-group guests in oxides and nitrides, a site's thermodynamic level in HSE06 moved by 0.05 eV in VASP at the same structures (root mean square), by 0.2 in a cell four times as large, and by 0.2 with 60% more starts, which moved a mean of six sites by 0.1. Most hardly moved, and a few by 1 eV or more. Those starts moved HSE06's vertical levels by 0.4 eV, and formation energies in both HSE06 and r²SCAN by 0.2, apart from two sites in Si₃N₄. Where we compared them, HSE06's gaps of such cells lay from about 1.5 eV under measured ones (SiO₂ and AlN) to about 1 over (Nb₂O₅), so whether a level near an edge is in a real film's gap isn't settled.", "check_against_measurements": "In HSE06, eleven vertical levels in amorphous oxides were 0.9 eV from measured absorption, photoemission and detrapping energies (root mean square), which misses our bar of 0.6, though an absorption also has the attraction that these leave out. The error in a change was 1.2 eV, against 2.1 for predicting none. HSE06's thermodynamic levels in two silicate glasses failed against redox potentials in melts: under 80% of pairs were in order, and changes were worse than predicting none. A melt compensates each charge and these cells don't, and the errors follow the defect's charge, by about 1 eV for each unit.", "warnings": ["Some of these results are doubtful; see the notes after them."], "definitions": "A level is the Fermi level at which two relaxed charges are equal in energy, whatever barrier lies between them. A vertical level keeps the atoms of its first charge, and has no attraction between electron and hole. Each method's edges are its own highest filled and lowest empty levels of the same cell with nothing added. They can be tail states, and they and the film's own traps can lie on the miscoordinated atoms that a fast quench leaves. U is the level at which a charge gains an electron less that at which it loses one. It is given only at sites where every carrier is on or beside the defect, so its mean needn't be the difference of the mean levels. A carrier counts as spread if under about half of it lies in a sphere of 15 atoms' volume. So small a cell can't hold a shallow, hydrogen-like state. A state with no unpaired electron is spin-restricted. Each method has its own state of each charge, which is the lowest that it found, except that one with a spread carrier has to be 0.7 eV lower to count, and one with a carrier trapped elsewhere 0.5 eV. Charges that weren't tried can be lower, as the film itself can trap further carriers. A bond is any contact within 0.45 Å of the covalent radii's sum that no third atom bridges at over 80°. Formation energies have the Fermi level at the method's own valence edge, and exchange atoms with H₂ molecules. They leave out what the glass itself gained, where undoing the defect shows a gain. An atom's spin or share is that in its Voronoi cell.", "charges_tried": ["+1", "0", "−1"], "site": "8 of 12", "place_angstrom": [6.54, 7.41, 1.54], "the_host_cells_atoms_by_number_of_bonds_in_r2scan": {"O": {"2": 72}, "Si": {"4": 36}}, "structure_before_relaxing_made_from_the_r2scan_host": {"lattice_angstrom": [[11.727, 0.015, -0.007], [0.015, 11.403, 0.171], [-0.007, 0.171, 11.573]], "positions_angstrom": {"O1": [3.82, 2.45, 1.67], "O2": [4.86, 1.62, 11.24], "O3": [5.85, 9.45, 1.54], "O4": [7.17, 10.68, 3.38], "O5": [0.85, 3.22, 7.81], "O6": [8.36, 8.76, 2.03], "O7": [6.43, 3.31, 5.99], "O8": [9.11, 4.17, 11.43], "O9": [11.18, 3.27, 10.03], "O10": [3.22, 9.47, 1.35], "O11": [8.32, 3.77, 4.19], "O12": [1.16, 5.36, 11.24], "O13": [7.91, 1.78, 7.53], "O14": [8.79, 6.46, 0.84], "O15": [11.63, 5.28, 2.88], "O16": [5.78, 6.83, 11.23], "O17": [3.09, 5.37, 9.44], "O18": [7.32, 2.04, 10.7], "O19": [3.64, 5.29, 0.4], "O20": [8.17, 5.28, 6.36], "O21": [9.35, 11.15, 6.89], "O22": [2.46, 0.52, 0.26], "O23": [4.16, 6.84, 4.23], "O24": [1.59, 3.27, 2.78], "O25": [9.71, 1.6, 11.51], "O26": [4.35, 0.02, 2.32], "O27": [10.11, 4.2, 7.78], "O28": [1.82, 3.36, 5.32], "O29": [9.74, 2.1, 5.67], "O30": [3.39, 2.97, 7.4], "O31": [10.5, 1.63, 8.13], "O32": [2.71, 7.66, 7.98], "O33": [7.91, 6.12, 9.99], "O34": [2.26, 5.29, 6.94], "O35": [10.15, 9.5, 11.03], "O36": [11.37, 3.28, 1.02], "O37": [10.45, 6.17, 10.46], "O38": [9.48, 6.71, 3.33], "O39": [6.07, 1.78, 3.05], "O40": [0.41, 8.67, 6.94], "O41": [2.91, 10.07, 10.35], "O42": [8.49, 11.21, 10.05], "O43": [2.39, 10.21, 7.74], "O44": [5.48, 5.63, 2.1], "O45": [10.49, 5.0, 5.21], "O46": [3.56, 0.79, 8.89], "O47": [9.61, 8.83, 5.98], "O48": [8.69, 1.38, 3.32], "O49": [3.83, 4.37, 3.79], "O50": [10.86, 8.05, 1.54], "O51": [5.88, 4.16, 11.47], "O52": [2.65, 8.63, 5.55], "O53": [0.72, 6.24, 8.84], "O54": [0.58, 7.9, 10.9], "O55": [0.8, 9.96, 0.5], "O56": [4.88, 9.89, 8.46], "O57": [7.2, 9.56, 7.13], "O58": [11.51, 7.32, 4.8], "O59": [6.25, 5.4, 4.52], "O60": [7.83, 11.16, 0.94], "O61": [7.63, 8.71, 10.56], "O62": [7.03, 0.81, 5.27], "O63": [10.34, 6.71, 7.13], "O64": [10.8, 2.86, 3.47], "O65": [5.33, 1.24, 7.14], "O66": [3.54, 1.84, 4.09], "O67": [5.32, 2.93, 9.14], "O68": [4.46, 9.29, 3.81], "O69": [5.12, 8.33, 6.26], "O70": [9.31, 9.15, 8.58], "O71": [6.15, 7.63, 8.66], "O72": [2.7, 3.19, 10.94], "Si73": [8.33, 0.85, 11.11], "Si74": [0.28, 6.41, 10.38], "Si75": [0.06, 3.68, 2.53], "Si76": [5.88, 2.74, 10.65], "Si77": [4.47, 9.85, 2.3], "Si78": [10.8, 6.07, 4.03], "Si79": [5.82, 8.86, 7.63], "Si80": [11.47, 8.79, 0.22], "Si81": [9.37, 1.3, 7.03], "Si82": [6.67, 1.8, 6.49], "Si83": [3.46, 10.57, 8.91], "Si84": [10.33, 3.1, 11.4], "Si85": [8.88, 9.63, 10.06], "Si86": [6.84, 7.34, 10.1], "Si87": [11.11, 3.1, 8.43], "Si88": [3.4, 1.83, 0.23], "Si89": [8.82, 9.66, 7.13], "Si90": [2.02, 8.8, 7.04], "Si91": [7.33, 9.98, 1.93], "Si92": [4.92, 5.55, 3.63], "Si93": [2.36, 10.31, 0.25], "Si94": [4.12, 8.26, 4.99], "Si95": [10.93, 7.91, 6.2], "Si96": [4.49, 1.52, 2.82], "Si97": [7.23, 0.81, 3.68], "Si98": [7.3, 4.45, 5.26], "Si99": [9.41, 2.56, 4.17], "Si100": [9.04, 5.75, 11.09], "Si101": [2.69, 3.24, 3.97], "Si102": [2.24, 6.15, 8.3], "Si103": [2.64, 4.81, 10.9], "Si104": [4.38, 2.0, 8.19], "Si105": [9.36, 7.51, 1.93], "Si106": [5.25, 5.38, 0.51], "Si107": [9.77, 5.28, 6.65], "Si108": [2.07, 3.68, 6.87], "H109": [6.54, 7.41, 1.54]}}, "gap_in_hse06_ev": 7.51, "gap_in_r2scan_ev": 6.36, "levels": [{"charges": "+1/0", "above_valence_edge_in_hse06_ev": 5.19, "below_conduction_edge_in_hse06_ev": 2.32, "above_valence_edge_in_r2scan_ev": 4.19}, {"charges": "0/−1", "above_valence_edge_in_hse06_ev": 4.4, "below_conduction_edge_in_hse06_ev": 3.11, "above_valence_edge_in_r2scan_ev": 3.54}, {"charges": "+1/−1", "above_valence_edge_in_hse06_ev": 4.8, "below_conduction_edge_in_hse06_ev": 2.71, "above_valence_edge_in_r2scan_ev": 3.86}], "vertical_levels": [{"from_charge": "0", "to_charge": "+1", "above_valence_edge_in_hse06_ev": -0.93, "below_conduction_edge_in_hse06_ev": 8.44, "notes_on_hse06": ["Here it lies within the valence band."]}, {"from_charge": "0", "to_charge": "−1", "above_valence_edge_in_hse06_ev": 7.41, "below_conduction_edge_in_hse06_ev": 0.1}, {"from_charge": "−1", "to_charge": "0", "above_valence_edge_in_hse06_ev": 1.58, "below_conduction_edge_in_hse06_ev": 5.93}], "u_by_charge_in_hse06_ev": {"0": -0.79}, "states_in_hse06": [{"charge": "+1", "unpaired_electrons": 0, "carriers": "on or beside the defect", "lowest_of_the_charges_tried_at_fermi_levels": "below 4.80 eV", "formation_energy_in_hse06_ev": -2.84, "formation_energy_in_r2scan_ev": -1.91, "correction_included_in_hse06_ev": 0.46, "bonds_of_the_added_H": "O at 0.98 Å", "unpaired_electrons_tried_in_either_method": [0], "starts": {"HSE06": 1, "r²SCAN": 27}, "largest_force_ev_per_angstrom": 0.027, "relaxed_positions_of_atoms_that_moved_over_0.15_angstrom": {"O16": [5.81, 6.95, 11.34], "H109": [5.82, 8.61, 0.93]}}, {"charge": "0", "unpaired_electrons": 1, "carriers": "on or beside the defect", "formation_energy_in_hse06_ev": 2.35, "formation_energy_in_r2scan_ev": 2.28, "bonds_of_the_added_H": "none", "atoms_with_most_spin": [{"atom": "H109", "spin": 0.93}], "other_minima": [{"uncorrected_energy_over_this_in_hse06_ev": 0.1, "unpaired_electrons": 1}], "unpaired_electrons_tried_in_either_method": [1], "starts": {"HSE06": 2, "r²SCAN": 31}, "largest_force_ev_per_angstrom": 0.029, "relaxed_positions_of_atoms_that_moved_over_0.15_angstrom": {"H109": [7.24, 7.97, 4.51]}}, {"charge": "−1", "unpaired_electrons": 0, "lowest_of_the_charges_tried_at_fermi_levels": "above 4.80 eV", "formation_energy_in_hse06_ev": 6.75, "formation_energy_in_r2scan_ev": 5.81, "correction_included_in_hse06_ev": 0.43, "bonds_of_the_added_H": "Si at 1.49 Å", "unpaired_electrons_tried_in_either_method": [0], "starts": {"HSE06": 1, "r²SCAN": 20}, "largest_force_ev_per_angstrom": 0.043, "relaxed_positions_of_atoms_that_moved_over_0.15_angstrom": {"O5": [0.56, 3.07, 7.64], "O13": [7.65, 1.7, 7.52], "O22": [2.34, 0.63, 0.44], "O23": [4.12, 6.82, 4.04], "O27": [10.0, 4.3, 7.86], "O28": [1.97, 3.2, 5.42], "O29": [9.55, 2.22, 5.76], "O30": [3.07, 2.76, 7.84], "O31": [10.16, 1.71, 8.25], "O32": [2.9, 7.46, 7.84], "O34": [2.11, 5.11, 7.06], "O40": [0.62, 8.54, 6.91], "O41": [2.38, 10.34, 10.31], "O43": [2.56, 10.01, 7.88], "O46": [3.92, 0.52, 9.01], "O47": [9.89, 8.95, 5.94], "O52": [2.8, 8.64, 5.52], "O53": [0.78, 6.4, 8.92], "O54": [0.57, 7.97, 11.06], "O55": [0.65, 10.05, 0.74], "O56": [5.03, 9.94, 7.95], "O57": [7.4, 9.32, 6.89], "O65": [5.05, 1.45, 6.88], "O69": [5.32, 8.12, 6.02], "Si79": [5.94, 8.78, 7.39], "Si81": [9.16, 1.33, 7.06], "Si82": [6.5, 1.84, 6.39], "Si83": [3.68, 10.28, 9.1], "Si87": [10.92, 3.11, 8.45], "Si89": [8.95, 9.66, 7.04], "Si90": [2.22, 8.72, 7.03], "Si93": [2.17, 10.43, 0.27], "Si94": [4.21, 8.21, 4.85], "Si95": [11.09, 7.89, 6.17], "Si104": [4.32, 1.85, 8.26], "Si108": [1.95, 3.5, 6.99], "H109": [4.4, 9.2, -1.54]}}], "notes_on_the_results": {"warnings": ["HSE06 often shares a hole between two O in silica, as at five of our six sites of Al there, where spin resonance finds it on one."]}}